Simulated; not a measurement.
{"formula": "C7H14ClN10O6Sm", "space_group": "P-1", "property": "electric field gradients and quadrupole couplings", "method": {"name": "r²SCAN+rVV10", "program": "our DFT code", "known_error": "In our tests on 74 crystals, 83 quadrupole couplings of various elements lay typically 10% from the measured ones, and within 25% four times in five, though small ones can be far off."}, "notes": ["The gradients are for atoms at rest. Vzz is the tensor's principal value of largest size. A coupling is the size of eQVzz/h, for the isotope's tabulated quadrupole moment Q (Stone, IAEA, INDC(NDS)-0833, 2021). A site's number counts its element's sites in the structure's order.", "Our tests had no ²H, and no ¹⁴N in a molecule. Where water or a CH₃, NH₃ or NH₄ group turns, a measured coupling is an average, and can be far smaller.", "Any hyperfine field from the 4f moments of Sm is left out.", "The remaining notes are on the crystal's structure and ground state.", "Sm is calculated as trivalent, with its 4f electrons held in the core, so their moment and levels are left out. Its PAW file is pslibrary's, regenerated with an added f projector that was set by agreement with VASP.", "Sm's empty 4f level may really lie below the conduction band, and narrow the gap.", "The gap in r²SCAN+rVV10 is usually too narrow, unless a real 4f level lies inside it."], "caution": "Some of these results are doubtful; see the notes after them.", "structure": {"cell": {"a": 8.777, "b": 9.827, "c": 9.984, "alpha": 65.16, "beta": 85.29, "gamma": 71.36}, "sites": [["Sm", "2i", 0.1095, 0.1759, 0.0605], ["C", "2i", 0.0866, 0.548, 0.7975], ["C", "2i", 0.1238, 0.0405, 0.7784], ["C", "2i", 0.1744, 0.6359, 0.6682], ["C", "2i", 0.2413, 0.102, 0.6672], ["C", "2i", 0.3009, 0.5893, 0.0327], ["C", "2i", 0.3293, 0.4419, 0.5627], ["C", "2i", 0.3705, 0.912, 0.5499], ["O", "2i", -0.009, 0.6284, 0.8571], ["O", "2i", 0.0725, 0.9379, 0.7722], ["O", "2i", 0.0869, 0.0994, 0.871], ["O", "2i", 0.1212, 0.4022, 0.837], ["O", "2i", 0.1626, 0.691, 0.0686], ["O", "2i", 0.2694, 0.8989, 0.1341], ["N", "2i", 0.1183, 0.6369, 0.4332], ["N", "2i", 0.1852, 0.1342, 0.4193], ["N", "2i", 0.1825, 0.5523, 0.362], ["N", "2i", 0.21, 0.5701, 0.5605], ["N", "2i", 0.2357, 0.054, 0.3419], ["N", "2i", 0.2687, 0.0473, 0.5516], ["N", "2i", 0.3126, 0.4303, 0.4367], ["N", "2i", 0.3511, 0.915, 0.4173], ["N", "2i", 0.4467, 0.3493, 0.6699], ["N", "2i", 0.4692, 0.794, 0.6635], ["H", "2i", 0.1031, 0.7595, 0.6126], ["H", "2i", 0.1503, 0.6346, 0.1772], ["H", "2i", 0.1918, 0.2301, 0.6152], ["H", "2i", 0.217, 0.8375, 0.1092], ["H", "2i", 0.2883, 0.6289, 0.7122], ["H", "2i", 0.2772, 0.4833, 0.0417], ["H", "2i", 0.3561, 0.0694, 0.7261], ["H", "2i", 0.3282, 0.6556, 0.9201], ["H", "2i", 0.3678, 0.8917, 0.0803], ["H", "2i", 0.4041, 0.556, 0.1072], ["H", "2i", 0.4166, 0.3292, 0.7754], ["H", "2i", 0.4435, 0.2881, 0.3629], ["H", "2i", 0.4976, 0.8161, 0.7475], ["H", "2i", 0.473, 0.7451, 0.3435], ["Cl", "2i", 0.4301, 0.1756, 0.0434]], "relaxed_in": "r²SCAN+rVV10", "starting_structure": "a measured one from the Crystallography Open Database"}, "values": {"sites": {"Sm": {"Vzz_1e21_V_per_m2": null}, "C1": {"Vzz_1e21_V_per_m2": 3.75, "asymmetry": 0.29}, "C2": {"Vzz_1e21_V_per_m2": 3.84, "asymmetry": 0.31}, "C3": {"Vzz_1e21_V_per_m2": 3.73, "asymmetry": 0.31}, "C4": {"Vzz_1e21_V_per_m2": 3.73, "asymmetry": 0.29}, "C5": {"Vzz_1e21_V_per_m2": 4.47, "asymmetry": 0.08}, "C6": {"Vzz_1e21_V_per_m2": -1.6, "asymmetry": 0.6}, "C7": {"Vzz_1e21_V_per_m2": -1.66, "asymmetry": 0.58}, "O1": {"Vzz_1e21_V_per_m2": -13.2, "asymmetry": 0.63, "isotope": "17O", "quadrupole_coupling_size_MHz": 8.19, "highest_NQR_line_MHz": 2.3}, "O2": {"Vzz_1e21_V_per_m2": -12.1, "asymmetry": 0.59, "isotope": "17O", "quadrupole_coupling_size_MHz": 7.49, "highest_NQR_line_MHz": 2.12}, "O3": {"Vzz_1e21_V_per_m2": -12.1, "asymmetry": 0.78, "isotope": "17O", "quadrupole_coupling_size_MHz": 7.47, "highest_NQR_line_MHz": 2.05}, "O4": {"Vzz_1e21_V_per_m2": -12.7, "asymmetry": 0.57, "isotope": "17O", "quadrupole_coupling_size_MHz": 7.87, "highest_NQR_line_MHz": 2.23}, "O5": {"Vzz_1e21_V_per_m2": 14.4, "asymmetry": 0.99, "isotope": "17O", "quadrupole_coupling_size_MHz": 8.89, "highest_NQR_line_MHz": 2.35}, "O6": {"Vzz_1e21_V_per_m2": -13.8, "asymmetry": 0.77, "isotope": "17O", "quadrupole_coupling_size_MHz": 8.56, "highest_NQR_line_MHz": 2.35}, "N1": {"Vzz_1e21_V_per_m2": -8.44, "asymmetry": 0.86, "isotope": "14N", "quadrupole_coupling_size_MHz": 4.17, "highest_NQR_line_MHz": 4.02}, "N2": {"Vzz_1e21_V_per_m2": -8.62, "asymmetry": 0.82, "isotope": "14N", "quadrupole_coupling_size_MHz": 4.26, "highest_NQR_line_MHz": 4.07}, "N3": {"Vzz_1e21_V_per_m2": -8.3, "asymmetry": 0.57, "isotope": "14N", "quadrupole_coupling_size_MHz": 4.1, "highest_NQR_line_MHz": 3.66}, "N4": {"Vzz_1e21_V_per_m2": -7.37, "asymmetry": 0.4, "isotope": "14N", "quadrupole_coupling_size_MHz": 3.64, "highest_NQR_line_MHz": 3.1}, "N5": {"Vzz_1e21_V_per_m2": -8.2, "asymmetry": 0.57, "isotope": "14N", "quadrupole_coupling_size_MHz": 4.05, "highest_NQR_line_MHz": 3.61}, "N6": {"Vzz_1e21_V_per_m2": -7.58, "asymmetry": 0.38, "isotope": "14N", "quadrupole_coupling_size_MHz": 3.75, "highest_NQR_line_MHz": 3.16}, "N7": {"Vzz_1e21_V_per_m2": 7.31, "asymmetry": 0.85, "isotope": "14N", "quadrupole_coupling_size_MHz": 3.61, "highest_NQR_line_MHz": 3.48}, "N8": {"Vzz_1e21_V_per_m2": 7.49, "asymmetry": 0.87, "isotope": "14N", "quadrupole_coupling_size_MHz": 3.7, "highest_NQR_line_MHz": 3.59}, "N9": {"Vzz_1e21_V_per_m2": -8.58, "asymmetry": 0.42, "isotope": "14N", "quadrupole_coupling_size_MHz": 4.24, "highest_NQR_line_MHz": 3.62}, "N10": {"Vzz_1e21_V_per_m2": -8.08, "asymmetry": 0.5, "isotope": "14N", "quadrupole_coupling_size_MHz": 3.99, "highest_NQR_line_MHz": 3.49}, "H1": {"Vzz_1e21_V_per_m2": 2.71, "asymmetry": 0.09, "isotope": "2H", "quadrupole_coupling_size_MHz": 0.187, "highest_NQR_line_MHz": 0.144}, "H2": {"Vzz_1e21_V_per_m2": 2.5, "asymmetry": 0.19, "isotope": "2H", "quadrupole_coupling_size_MHz": 0.173, "highest_NQR_line_MHz": 0.138}, "H3": {"Vzz_1e21_V_per_m2": 2.73, "asymmetry": 0.08, "isotope": "2H", "quadrupole_coupling_size_MHz": 0.189, "highest_NQR_line_MHz": 0.145}, "H4": {"Vzz_1e21_V_per_m2": 3.5, "asymmetry": 0.11, "isotope": "2H", "quadrupole_coupling_size_MHz": 0.242, "highest_NQR_line_MHz": 0.188}, "H5": {"Vzz_1e21_V_per_m2": 2.62, "asymmetry": 0.08, "isotope": "2H", "quadrupole_coupling_size_MHz": 0.181, "highest_NQR_line_MHz": 0.139}, "H6": {"Vzz_1e21_V_per_m2": 2.67, "asymmetry": 0.06, "isotope": "2H", "quadrupole_coupling_size_MHz": 0.185, "highest_NQR_line_MHz": 0.141}, "H7": {"Vzz_1e21_V_per_m2": 2.6, "asymmetry": 0.09, "isotope": "2H", "quadrupole_coupling_size_MHz": 0.18, "highest_NQR_line_MHz": 0.139}, "H8": {"Vzz_1e21_V_per_m2": 2.75, "asymmetry": 0.08, "isotope": "2H", "quadrupole_coupling_size_MHz": 0.19, "highest_NQR_line_MHz": 0.147}, "H9": {"Vzz_1e21_V_per_m2": 3.64, "asymmetry": 0.1, "isotope": "2H", "quadrupole_coupling_size_MHz": 0.251, "highest_NQR_line_MHz": 0.195}, "H10": {"Vzz_1e21_V_per_m2": 2.71, "asymmetry": 0.1, "isotope": "2H", "quadrupole_coupling_size_MHz": 0.187, "highest_NQR_line_MHz": 0.145}, "H11": {"Vzz_1e21_V_per_m2": 3.44, "asymmetry": 0.18, "isotope": "2H", "quadrupole_coupling_size_MHz": 0.237, "highest_NQR_line_MHz": 0.189}, "H12": {"Vzz_1e21_V_per_m2": 2.78, "asymmetry": 0.21, "isotope": "2H", "quadrupole_coupling_size_MHz": 0.192, "highest_NQR_line_MHz": 0.154}, "H13": {"Vzz_1e21_V_per_m2": 3.3, "asymmetry": 0.18, "isotope": "2H", "quadrupole_coupling_size_MHz": 0.228, "highest_NQR_line_MHz": 0.182}, "H14": {"Vzz_1e21_V_per_m2": 3.04, "asymmetry": 0.18, "isotope": "2H", "quadrupole_coupling_size_MHz": 0.21, "highest_NQR_line_MHz": 0.167}, "Cl": {"Vzz_1e21_V_per_m2": -3.53, "asymmetry": 0.96, "Vzz_axis": "at 82° to the line to its nearest atom, an H", "isotope": "35Cl", "quadrupole_coupling_size_MHz": 6.98, "highest_NQR_line_MHz": 3.99}}}, "ground_state": {"method": "r²SCAN+rVV10", "program": "our DFT code", "energy_above_hull_meV_per_atom": 209, "magnetic_order_without_4f_moments": "none"}, "notes_on_the_results": {"notes": ["In 10²¹ V/m², Vzz comes out as +9.84 (asymmetry 0.69) at Sm. That isn't given as a value, since the 4f electrons are frozen as a round shell, which leaves out their own gradient.", "By Löwdin's projections, Cl's p orbital along the axis of Vzz holds 1.92 electrons, and the two across it 1.84 each on average. These counts move charge from anions to cations, so they compare only between sites with like neighbours, and to about 0.03 electron. In our tests an imbalance of under 0.2 electron followed the gradient poorly.", "Where the asymmetry is near 1, Vzz's sign and axis say little."]}, "run_times": {"this_property": ["Our DFT code, r²SCAN+rVV10 single point with electric field gradients (78 atoms, 60 k-points): 46 s on 16 vCPUs (AMD EPYC).", "Our DFT code, r²SCAN+rVV10 single point (78 atoms, 60 k-points): 62 s on 16 vCPUs (AMD EPYC).", "Together these used 29 vCPU-minutes."]}}